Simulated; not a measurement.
{"material": "P-3m1 Ta₂C(01-11) on P4/mmm NbIr(101)", "family": "joints between two conductors", "design": {"substrate": "NbIr", "film": "Ta2C", "fit": 1}, "method": "One abrupt interface between two stoichiometric slabs in vacuum, at 0 K, with the film strained to the substrate. Each crystal was relaxed beforehand in r²SCAN+rVV10 in VASP. The learned potential PET-MAD ranked its faces and endings, and with D3 chose the arrangement, and but for a ferromagnet set the film's thinning and inner displacements and each slab's far face, which DFT holds as they are. r²SCAN+rVV10 in our DFT code (PAW, 480 eV, dipole correction) relaxed up to 6 Å on each side of the interface, and the same atoms of each slab alone, for up to three pairs of endings. The values are those of the pair with the highest work of separation less what its two cuts cost in the potential.", "check_against_measurements": {"summary": "The works were compared with published values for 30 pairs. The 6 pairs of solid elements, whose values rest on estimated surface energies, were 0.27 J/m² off (root mean square), but the 24 of a metal on a carbide, nitride or boride, mostly measured as liquid drops and then raised by 28% (the median by which the solid metals' calculated surface energies exceed their liquids' measured surface tensions), were 1.3 J/m² too high on average, and their differences hardly beat predicting none (1.15 against 1.26 J/m²). The work functions of 41 faces, nearly all of elements, were 0.31 eV off, and 0.11 eV too low on average. Works between other compounds, and the distance, are unchecked. About a fifth of the library was added after this comparison: most of its magnets, ordered alloys and semimetals, every crystal of over 24 atoms, and those with Pr, Nd or a noble gas.", "properties": {"work of separation": {"bar": "missed, with an error in a change of 1.18 J/m², against a bar of 0.45 and 1.44 for predicting no change", "least_change_taken_as_resolved": "1.45 J/m²"}, "contact potential": {"bar": "missed, with an error in a change of 0.41 eV, against a bar of 0.30 and 0.82 for predicting no change", "least_change_taken_as_resolved": "0.45 eV"}}}, "warnings": ["Nothing tests whether the two crystals would react, or whether this interface could be grown. Other faces, endings or oxygen contents can give very different values."], "substrate": {"formula": "NbIr", "space_group": "P4/mmm", "lattice_lengths_A": [2.853, 2.853, 3.857], "face": "(101)", "cells_in_the_ending": 1, "outer_planes_before_relaxing": "NbIr, NbIr at 2.3 Å", "bare_work_function_eV": 4.36}, "film": {"formula": "Ta2C", "space_group": "P-3m1", "lattice_lengths_A": [3.103, 3.103, 4.935], "face": "(01-11)", "cells_in_the_ending": 1, "outer_planes_before_relaxing": "TaC, Ta at 0.4 Å, TaC at 2.5 Å, Ta at 2.7 Å", "bare_work_function_eV": 4.58}, "fit": "3 cells of Ta₂C(01-11) on 4 of NbIr(101), with [10-1-1] along [1-2-1], in 54.7 Å² and 93 atoms; the film is strained by +3.1% and +1.5% in the plane and −1.3% along its normal", "values": {"work_of_separation_J_per_m2": 4.38, "shortest_distance_across_A": 2.27, "contact_potential_eV": 0.22}, "standard_errors": {}, "definitions": {"work_of_separation_J_per_m2": "The energy to part the interface into two relaxed slabs, with the film still strained.", "shortest_distance_across_A": "The shortest distance between an atom of the substrate and one of the film.", "contact_potential_eV": "The film's work function less the substrate's, on the bare faces that join."}, "search": ["the learned potential PET-MAD, with D3's dispersion, relaxed 32 placings, and has a work of separation of 4.65 J/m² for this one", "NbIr ends, before relaxing and in one cell of its face, in NbIr, NbIr at 2.3 Å", "Ta₂C ends, before relaxing and in one cell of its face, in TaC, Ta at 0.4 Å, TaC at 2.5 Å, Ta at 2.7 Å"], "other_endings": [], "bonding": "shortest distance across 2.27 Å (C–Nb, the film's atom first); contacts within 1.17 times their covalent radii and 0.7 Å of both atoms' shortest: C–Nb 3.7 per nm² at 2.27–2.28 Å, C–Ir 1.8 per nm² at 2.47 Å, Ta–Ir 11.0 per nm² at 2.57–2.83 Å, Ta–Nb 11.0 per nm² at 2.83–2.97 Å", "structure": {"cell_A": [[5.706, 4.797, 0.0], [-5.706, 4.797, 0.0], [0.0, 0.0, 38.4]], "symbols": "Nb Ir Nb Ir Nb Ir Nb Ir Nb Ir Nb Ir Nb Ir Nb Ir Nb Ir Nb Ir Nb Ir Nb Ir Nb Ir Nb Ir Nb Ir Nb Ir Nb Ir Nb Ir Nb Ir Nb Ir Nb Ir Nb Ir Nb Ir Nb Ir Ta C Ta Ta C Ta Ta C Ta Ta C Ta Ta C Ta Ta C Ta Ta C Ta Ta C Ta Ta C Ta Ta C Ta Ta C Ta Ta C Ta Ta C Ta Ta C Ta Ta C Ta", "substrate_atoms": 48, "positions_from_the_learned_potential_A": [[-2.85, 5.17, 7.5], [-1.42, 7.57, 7.69], [2.85, 2.82, 9.94], [-1.43, 5.25, 9.72], [2.85, 4.51, 12.16], [-1.43, 6.9, 12.16], [-2.85, 6.2, 14.46], [4.28, 3.8, 14.46], [2.87, 3.17, 16.55], [-1.43, 5.58, 16.79], [-2.85, 5.47, 19.26], [-1.42, 7.76, 18.73], [0.0, 0.37, 7.5], [1.43, 2.77, 7.69], [-0.0, 2.82, 9.94], [-4.28, 5.25, 9.72], [0.0, 4.51, 12.16], [1.43, 2.11, 12.16], [0.0, 1.4, 14.46], [1.43, 3.8, 14.46], [-0.24, 3.14, 16.71], [-4.26, 5.58, 16.78], [0.09, 0.51, 19.14], [1.41, 2.97, 18.67], [0.0, 5.17, 7.5], [1.43, 7.57, 7.69], [-0.0, 7.61, 9.94], [1.43, 5.25, 9.72], [-0.0, 9.3, 12.16], [1.43, 6.9, 12.16], [-0.0, 6.2, 14.46], [-4.28, 3.8, 14.46], [0.23, 7.94, 16.72], [1.43, 5.46, 16.89], [-0.11, 5.29, 19.15], [1.38, 7.63, 19.23], [2.85, 5.17, 7.5], [-1.42, 2.77, 7.69], [-2.85, 2.82, 9.94], [4.28, 5.25, 9.72], [-2.85, 4.51, 12.16], [-1.43, 2.11, 12.16], [2.85, 6.2, 14.46], [-1.43, 3.8, 14.46], [-2.86, 3.16, 16.91], [4.28, 5.47, 16.89], [2.87, 5.12, 19.32], [-1.41, 2.82, 19.34], [-1.75, 2.86, 30.84], [2.51, 2.86, 30.9], [1.01, 1.26, 30.6], [2.65, 2.86, 28.61], [1.12, 1.25, 28.51], [-0.42, 2.85, 28.33], [1.34, 1.26, 26.34], [-0.2, 2.84, 26.17], [3.97, 6.02, 25.99], [0.04, 2.84, 23.99], [4.2, 6.03, 23.85], [-3.03, 6.05, 23.65], [-1.31, 1.25, 21.72], [2.82, 4.48, 21.48], [1.31, 2.84, 21.22], [-1.75, 6.06, 30.84], [2.51, 6.06, 30.9], [1.01, 4.46, 30.6], [2.65, 6.06, 28.61], [1.12, 4.45, 28.51], [-0.42, 6.05, 28.33], [1.34, 4.46, 26.34], [-0.2, 6.04, 26.17], [-1.73, 4.42, 25.99], [-0.0, 6.06, 24.02], [-1.51, 4.44, 23.85], [2.68, 4.41, 23.65], [-1.33, 4.41, 21.7], [-2.85, 2.82, 21.48], [1.33, 6.04, 21.54], [3.95, 4.46, 30.84], [-3.2, 4.46, 30.9], [1.01, 7.66, 30.6], [-3.06, 4.46, 28.61], [1.12, 7.65, 28.51], [5.29, 4.45, 28.33], [1.34, 7.66, 26.34], [-0.2, 9.24, 26.17], [-1.73, 7.62, 25.99], [0.0, 9.21, 24.02], [-1.52, 7.63, 23.78], [-3.03, 2.83, 23.71], [-1.38, 7.63, 21.47], [-2.89, 6.01, 21.45], [-4.36, 4.42, 21.52]], "relaxed_positions_A": [[-2.85, 5.17, 7.5], [-1.42, 7.57, 7.69], [2.85, 2.82, 9.94], [-1.43, 5.25, 9.72], [2.85, 4.51, 12.16], [-1.43, 6.9, 12.16], [-2.85, 6.2, 14.46], [4.28, 3.8, 14.46], [2.86, 3.14, 16.53], [-1.43, 5.56, 16.77], [-2.83, 5.51, 19.23], [-1.45, 7.76, 18.71], [0.0, 0.37, 7.5], [1.43, 2.77, 7.69], [-0.0, 2.82, 9.94], [-4.28, 5.25, 9.72], [0.0, 4.51, 12.16], [1.43, 2.11, 12.16], [0.0, 1.4, 14.46], [1.43, 3.8, 14.46], [-0.26, 3.11, 16.74], [-4.27, 5.55, 16.78], [0.07, 0.52, 19.16], [1.43, 2.96, 18.68], [0.0, 5.17, 7.5], [1.43, 7.57, 7.69], [-0.0, 7.61, 9.94], [1.43, 5.25, 9.72], [0.0, 9.3, 12.16], [1.43, 6.9, 12.16], [0.0, 6.2, 14.46], [-4.28, 3.8, 14.46], [0.24, 7.9, 16.74], [1.43, 5.44, 16.87], [-0.08, 5.28, 19.17], [1.29, 7.65, 19.32], [2.85, 5.17, 7.5], [-1.42, 2.77, 7.69], [-2.85, 2.82, 9.94], [4.28, 5.25, 9.72], [-2.85, 4.51, 12.16], [-1.43, 2.11, 12.16], [2.85, 6.2, 14.46], [-1.43, 3.8, 14.46], [-2.87, 3.13, 16.94], [4.27, 5.44, 16.88], [2.87, 5.11, 19.3], [-1.4, 2.82, 19.39], [-1.73, 2.87, 30.84], [2.53, 2.86, 30.89], [1.03, 1.26, 30.59], [2.67, 2.87, 28.6], [1.14, 1.26, 28.5], [-0.4, 2.85, 28.32], [1.36, 1.27, 26.33], [-0.18, 2.85, 26.16], [3.99, 6.03, 25.98], [0.07, 2.85, 23.97], [4.22, 6.02, 23.85], [-3.01, 6.05, 23.66], [-1.26, 1.23, 21.72], [2.86, 4.45, 21.48], [1.31, 2.84, 21.24], [-1.73, 6.06, 30.84], [2.53, 6.06, 30.89], [1.03, 4.46, 30.59], [2.67, 6.06, 28.6], [1.14, 4.46, 28.5], [-0.4, 6.05, 28.32], [1.36, 4.47, 26.33], [-0.18, 6.05, 26.16], [-1.72, 4.43, 25.98], [0.03, 6.08, 24.01], [-1.49, 4.46, 23.85], [2.7, 4.42, 23.67], [-1.3, 4.42, 21.69], [-2.8, 2.8, 21.43], [1.32, 5.99, 21.55], [3.97, 4.47, 30.84], [-3.18, 4.46, 30.89], [1.03, 7.66, 30.59], [-3.04, 4.46, 28.6], [1.14, 7.66, 28.5], [5.31, 4.45, 28.32], [1.36, 7.67, 26.33], [-0.18, 9.24, 26.16], [-1.72, 7.63, 25.98], [0.04, 9.21, 24.01], [-1.5, 7.63, 23.76], [-2.99, 2.84, 23.69], [-1.34, 7.64, 21.48], [-2.85, 6.02, 21.45], [-4.34, 4.44, 21.52]], "largest_force_eV_per_A": 0.03}, "run_times": ["structure search with the learned potential PET-MAD and D3 (93 atoms): 208 s on 16 vCPUs (Intel Xeon).", "r²SCAN+rVV10 relaxation of a slab in our DFT code, 3 runs (45 to 93 atoms): 41 to 194 s each on 16 vCPUs (AMD EPYC).", "r²SCAN+rVV10 single point of a slab in our DFT code, 3 runs (45 to 93 atoms): 12 to 115 s each on 16 vCPUs (AMD EPYC)."]}